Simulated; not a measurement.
{"step": "(CH3)3CN* → CH3C(CH2)(CH3)N* + H*", "face": "Mo(321)", "about": "Part of a network of reactions for the thermal atomic layer deposition of Mo on itself. The slab was cut from the crystal at rev-vdW-DF2's lattice (a = 3.149 Å), and is 8.2 Å thick, with its lowest 45% of atoms held. It has narrow (110) terraces, between close-packed steps. In rev-vdW-DF2's tests of this slab with Cl, CO and an adatom, a finer k-mesh than the energies' moved an energy of adsorption by up to 0.02 eV (0.9%), a wider cell (where the site was the same) by 0.010 eV (0.5%), and more held layers by 0.007 eV (0.4%), where the percentages are of those energies' mean size.", "method": "Plane-wave PAW DFT in our DFT code. rev-vdW-DF2 made the structures and vibrations, from starts that learned potentials proposed, and r²SCAN+rVV10, optB88-vdW and RPBE are single points on those structures. optB88-vdW is close kin to rev-vdW-DF2, so their agreement shows little, and RPBE has no dispersion, so it binds large fragments too weakly. A star marks what is adsorbed. Each fragment is alone in its cell on a clean face, where a film that grows is crowded and rough. Energies are electronic, with no zero-point energy unless they say so. The slab is Mo66, with its lowest 30 atoms held, in a cell of 1.11 nm² by 25 Å, with a dipole correction. Its k-mesh is 2×2 shifted for structures and 3×3 for energies, which are extrapolated from a Gaussian smearing of 0.2 eV. Each energy had a search for lower electronic states. rev-vdW-DF2's also tested for a magnet, and the other methods have spin only where it found one. Wavenumbers are with the slab held still, so by the reduced mass the stretch of a bond to one of its atoms is too low, by up to about half where that atom is much the lighter. Reactants and products are each at their lowest found, and apart, from runs that aren't among those timed here. Atoms count as bonded within 1.22 times the sum of their covalent radii plus 0.1 Å, and hollows of different stacking aren't told apart.", "search": "The learned potential PET-MAD began 18 scans and 40 guesses with the bonds half made, and refined the lowest, which it also tried at 24 other places. Another learned potential climbed from 32 copies of the lowest tops. DFT tried 4 of the lowest paths, and a lower one may exist. Moves between sites and conformers are taken to be faster than the step. One calculator jumped between all these structures, which is the likely cause of any warning on its trajectory's energy.", "known_errors": ["Against 15 barriers of small molecules on Ru, Rh, Ir and NiAl, derived from measurements (three are those of functionals that match molecular beams, one of them RPBE), the mean absolute error was 0.41 eV (46% of the mean size) in rev-vdW-DF2, 0.50 (55%) in r²SCAN+rVV10, 0.35 (39%) in optB88-vdW and 0.16 (18%) in RPBE. On average rev-vdW-DF2 put the 7 from the gas 0.56 eV (77%) too low, the 5 splittings on the surface 0.29 eV (31%) too low and the 3 recombinations 0.28 eV (22%) too high. In rev-vdW-DF2, 29 differences between them of over 0.2 eV (0.87 on average) were 58% off, and 86% had the right sign. So rev-vdW-DF2 missed our pass mark (0.2 eV and 25%, with differences under 50% off and 85% right in sign). RPBE met it. Trends between faces are barely tested. No measured case had a halogen, a precursor or a large ligand, or was on Mo or a silicide.", "A random 162 steps were searched again on PET-MAD alone, about three times as hard and from another seed. In rev-vdW-DF2 its top was over 0.1 eV lower (about 14% of a typical barrier) in 24, and that much higher in 11. Only 10 of the lower ones were converged saddles that lead to the products, and those were at most 0.5 eV lower.", "As a test of the program alone, VASP made r²SCAN+rVV10 single points on the same structures for 1099 steps of smaller fragments without spin. Its barriers differed from our DFT code's by a mean 0.004 eV (0.6% of their mean size), and by at most 0.03."], "outcome": "The top is a saddle that was converged on DFT's forces, with a negative curvature along its mode. DFT relaxations from its two sides gave the structures before and after it. Those could stop at 0.05 eV/Å, so either may be a shelf and no true minimum.", "top_above_the_reactants_eV": {"rev-vdW-DF2": 0.8, "r²SCAN+rVV10": 0.88, "optB88-vdW": 0.88, "RPBE": 1.24, "range": "0.44 eV, 46% of their mean size (0.08 eV without RPBE)"}, "reaction_energy_eV": {"rev-vdW-DF2": -0.69, "r²SCAN+rVV10": -0.79, "optB88-vdW": -0.62, "RPBE": -0.28, "range": "0.51 eV, 86% of their mean size (0.17 eV without RPBE)", "signs": "agree"}, "rates": {"about": "By transition-state theory, at kT/h over the highest in free energy of the top and the two sides, with no tunnelling, diffusion or count of equivalent paths. Where two fragments meet, a constant is per site, and is to be multiplied by both coverages. The adsorbate's atoms vibrate harmonically on a rigid slab, with imaginary modes and those under 50 cm⁻¹ raised to that, which understates the entropy of what is loosely bound.", "°C": [200, 300, 400], "forward": {"rev-vdW-DF2_zero_point_change_to_the_top_eV": -0.18, "rev-vdW-DF2_prefactor_over_the_top_at_300_°C_per_s": "6.4e+11", "log10_rate_constant_per_s": {"rev-vdW-DF2": [5.2, 6.4, 7.2], "r²SCAN+rVV10": [4.3, 5.6, 6.6], "optB88-vdW": [4.4, 5.7, 6.6], "RPBE": [0.5, 2.5, 3.9], "range": [4.7, 3.9, 3.3], "range_without_RPBE": [0.9, 0.8, 0.6]}}, "backward": {"rev-vdW-DF2_zero_point_change_to_the_top_eV": -0.01, "rev-vdW-DF2_prefactor_over_the_top_at_300_°C_per_s": "8.7e+12", "log10_rate_constant_per_s": {"rev-vdW-DF2": [-2.8, -0.1, 1.9], "r²SCAN+rVV10": [-4.7, -1.6, 0.6], "optB88-vdW": [-3.0, -0.2, 1.8], "RPBE": [-3.1, -0.3, 1.7], "range": [1.9, 1.5, 1.3], "range_without_RPBE": [1.9, 1.5, 1.3]}}}, "in_rev-vdW-DF2": {"apart": {"(CH3)3CN*": "N to 3 Mo", "CH3C(CH2)(CH3)N*": "C to 2 Mo; H to 1 Mo; N to 3 Mo", "H*": "H to 2 Mo"}, "along_the_path": {"before": {"eV_against_the_top_on_the_structures_mesh": -0.61, "parting_C1–H3_Å": 1.12, "bonded": "N to 3 Mo"}, "top": {"eV_against_the_top_on_the_structures_mesh": 0.0, "parting_C1–H3_Å": 1.53, "bonded": "C to 1 Mo; H to 2 Mo; N to 3 Mo"}, "after": {"eV_against_the_top_on_the_structures_mesh": -0.78, "parting_C1–H3_Å": 3.09, "bonded": "C to 1 Mo; H to 3 Mo; N to 3 Mo"}}, "at_the_top": {"bonds_to_the_slab_Å": {"C1–Mo(s)": [2.36], "H3–Mo(s)": [1.8, 2.1], "N14–Mo(s)": [2.07, 2.09, 2.13]}, "own_bonds_Å": {"C1–C5": 1.53, "C5–C6": 1.54, "C5–C10": 1.53, "C5–N14": 1.5}, "bader_charge_e": -1.29, "bader_charges_e": {"C1": -0.23, "C5": 0.35, "C6": 0.01, "C10": 0.0, "N14": -1.2}, "work_function_eV": {"clean": 4.45, "with_it": 4.03}, "d_band_centre_of_the_bonded_atoms_when_clean_eV": -0.19, "largest_move_of_a_slab_atom_Å": 0.15, "wavenumbers_cm-1": "1041i 81 152 159 221 230 250 265 301 389 416 487 522 531 558 767 814 885 894 907 955 1003 1048 1118 1158 1197 1330 1345 1358 1385 1410 1422 1427 1666 2819 2831 2902 2946 2965 2975 2994 3001", "structure_Å": "C1 0.00 0.00 1.90; H2 -0.59 0.90 1.64; H3 0.04 -1.43 1.35; H4 -0.27 -0.32 2.92; C5 1.50 0.31 1.78; C6 1.81 1.57 2.61; H7 1.24 2.43 2.23; H8 1.56 1.41 3.67; H9 2.89 1.81 2.53; C10 2.34 -0.85 2.33; H11 2.09 -1.05 3.38; H12 3.42 -0.62 2.25; H13 2.18 -1.78 1.75; N14 1.82 0.57 0.35; Mo(s) -1.22 -0.98 0.14; Mo(s) 0.70 -2.91 0.01; Mo(s) 0.75 -0.16 -1.35; Mo(s) 3.65 0.38 -0.66; Mo(s) 1.72 2.36 -0.69"}}, "run_times": ["a search for a fragment's poses with the learned potential PET-MAD (80 atoms): 477 s on 16 vCPUs (AMD EPYC).", "a search for a step's saddles with the learned potential PET-MAD (80 atoms): 758 s on 16 vCPUs (Intel Xeon).", "rev-vdW-DF2 search for a saddle and its ends in our DFT code, with the learned potential PET-MAD choosing the steps, 2 runs (80 atoms): 597 to 1,250 s each on 16 vCPUs (AMD EPYC).", "rev-vdW-DF2 relaxation of a slab in our DFT code (66 atoms): 29 s on 16 vCPUs (AMD EPYC).", "rev-vdW-DF2 single point on a slab in our DFT code, with a search for lower electronic states, 3 runs (66 to 80 atoms): 16 to 495 s each on 16 vCPUs (AMD EPYC, Intel Xeon).", "r²SCAN+rVV10 single point on a slab in our DFT code, with a search for lower electronic states, 2 runs (66 to 80 atoms): 117 to 153 s each on 16 vCPUs (AMD EPYC).", "optB88-vdW single point on a slab in our DFT code, with a search for lower electronic states, 2 runs (66 to 80 atoms): 36 to 54 s each on 16 vCPUs (AMD EPYC).", "RPBE single point on a slab in our DFT code, with a search for lower electronic states, 2 runs (66 to 80 atoms): 34 to 67 s each on 16 vCPUs (AMD EPYC, Intel Xeon).", "searches for saddles and their ends with a learned potential, and not DFT (80 atoms): 19 s on one shared H100.", "rev-vdW-DF2 force constants of an adsorbate by finite differences in our DFT code, 3 runs (80 atoms): 417 to 924 s each on 16 vCPUs (AMD EPYC, Intel Xeon)."]}